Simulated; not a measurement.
{"formula": "ZnGa2Te4", "space_group": "I-4", "property": "point defect", "of": {"defect": "Mg on Ga's site", "site": ["Ga", "2c", 0, 0.5, 0.25]}, "method": {"name": "r²SCAN+rVV10 supercell at one k-point, searched from several starting structures in PBEsol, corrected for its size, and set against HSE06's band edges", "program": "VASP 6.6.1, with our DFT code for the band edges and the permittivity, and pydefect 0.10.1 for the correction", "known_error": "Twenty-four acceptors' levels were 0.26 eV from measured ones on average, and mostly too deep; formation energies were 0.5 eV off for Schottky and Frenkel pairs, nearly all in halides, and a like calculation of neutral oxygen vacancies was 0.8 eV off."}, "notes": ["Only the nearest neighbours are listed, so longer bonds may be left out.", "The remaining notes are on the crystal's structure and ground state.", "The gap in r²SCAN+rVV10 is typically 20 to 30% too narrow, by our tests.", "With spin–orbit coupling a gap in r²SCAN+rVV10 is usually too narrow, so it needn't be nearer the real one than the gap without."], "caution": "Some of these results are doubtful; see the notes after them.", "structure": {"cell": {"a": 5.971, "c": 11.811}, "sites": [["Zn", "2a", 0, 0, 0], ["Ga", "2b", 0, 0, 0.5], ["Ga", "2c", 0, 0.5, 0.25], ["Te", "8g", 0.2327, 0.2645, 0.6335]], "relaxed_in": "r²SCAN+rVV10", "starting_structure": "a calculated one from the Materials Project"}, "values": {"host_band_gap_eV": 1.8, "stable_charges": [0, -1], "transition_levels": [{"charges": "0/-1", "above_valence_band_eV": 0.05, "below_conduction_band_eV": 1.76, "kind": "shallow acceptor"}], "formation_energy_with_fermi_level_at_valence_band_top_eV": {"0": 1.08, "-1": 1.13}, "formation_energy_with_fermi_level_in_mid_gap_eV": 0.23, "growth_for_these_energies": {"favours_the_defect": "most", "chemical_potentials_from_elements_at_0_K_eV": {"Mg": -1.97, "Ga": -0.9}, "in_equilibrium_with": ["solid ZnTe from the Materials Project", "solid MgTe from the Materials Project", "solid MgTe₂ from the Materials Project"]}}, "ground_state": {"method": "r²SCAN+rVV10", "program": "our DFT code", "energy_above_hull_meV_per_atom": 0, "magnetic_order": "none"}, "notes_on_the_results": {"notes": ["Charges from +1 to −1 were calculated, in a supercell of 56 atoms whose images lie 11.9 Å apart. There, at one mean-value k-point, away from Γ, VASP relaxed nine defect structures with PBEsol, and then, with r²SCAN+rVV10, the best at each charge that the defect held. A relaxation stops, often at its first step in the second functional, once it is predicted to gain under 4 meV more in the first or 8 meV in the second, and that gain is counted. One that runs out of steps may have up to 50 meV left. The size correction (after Kumagai and Oba) uses a static permittivity of 11.4 to 11.9 by axis. Of two sites it is on the one that is lowest at a charge of −1, by 0.05 eV in PBEsol. Its other charges were started only there, and on another site its levels may differ.", "Aligned by the mean electrostatic potential, HSE06's valence-band top lies 0.21 eV below r²SCAN+rVV10's, and its conduction-band bottom 0.22 eV above r²SCAN+rVV10's, whose gap is 1.37 eV with the supercell's settings. These values leave out spin–orbit coupling, which narrows the ground state's gap by 0.27 eV. Unless it is said below, a deep level stays put while those edges move, so its depth changes by that edge's shift.", "The level (0/−1) is shallow: no deeper state of its hole was found by a search that began in PBEsol, and a hydrogen-like model with a calculated band mass of 0.46 free-electron masses binds it by roughly 0.046 eV.", "At a charge of −1, it has 4 Te at 2.76 Å, where Ga had 4 Te at 2.63 Å.", "With the Fermi level less than 0.67 eV below the conduction-band bottom its energy is below zero, so it would form until it had pushed the Fermi level back."]}, "run_times": {"this_property": ["Our DFT code, r²SCAN single point, 2 runs (7 atoms): 6 s (4×4×4 k-mesh) and 13 s (200 k-points) on 4 vCPUs.", "Our DFT code, r²SCAN single point with band energies, 2 runs (7 atoms, 4×4×4 k-mesh): 8 s (bands at 27 k-points) and 18 s (bands at 62 k-points) on 4 vCPUs.", "Our DFT code, HSE06 single point with band energies (7 atoms, 75 k-points, bands at 4 k-points): 1.8 min on 16 vCPUs (AMD EPYC).", "Our DFT code, r²SCAN single point with band energies (7 atoms, 5×5×5 k-mesh, bands at 4 k-points): 9 s on 4 vCPUs (AMD EPYC).", "Our DFT code, r²SCAN DFPT Γ-point phonons, permittivity and Born charges with their ground state (7 atoms, 75 k-points, 7×7×7 k-mesh for the density and further k-points of its own for the field's response): 65 s on 16 vCPUs (AMD EPYC).", "pydefect, finite-size charge corrections, 8 runs: 2 to 3 s each on 4 vCPUs, summing to 17 s.", "Its runs, timed or not, include those on the perfect crystal, and any on an element, but not those behind its hull of competing phases."]}}